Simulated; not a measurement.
{"step": "cyclo[CH(SiI)CHCHCHCH]* → (Cp)* + SiI*", "abbreviations": {"Cp": "cyclopentadienyl, C5H5"}, "face": "C54-TiSi₂(131)", "about": "Part of a network of reactions for the thermal atomic layer deposition of TiSi2 on itself. The slab was cut from the crystal at rev-vdW-DF2's lattice (a = 4.805, b = 8.267, c = 8.541 Å), and is 7.5 Å thick, with its lowest 50% of atoms held and Si and Ti outermost. In rev-vdW-DF2 its surface energy is 10% above that of the lowest face that was tried, (111), at chemical potentials midway between those of the film's equilibria with its two neighbouring solids. In rev-vdW-DF2's tests of this slab with Cl, CO and an adatom, a finer k-mesh than the energies' moved an energy of adsorption by up to 0.01 eV (0.8%), a wider cell (where the site was the same) by 0.008 eV (0.5%), and more held layers by 0.01 eV (0.7%), where the percentages are of those energies' mean size. By rev-vdW-DF2's static energies this ending would take up more Si even at the film's Si-poor limit, so a lone fragment here binds to a face that would probably be partly covered. The film is taken to be this form of the crystal, though it may grow in another, or be amorphous.", "method": "Plane-wave PAW DFT in our DFT code. rev-vdW-DF2 made the structures and vibrations, from starts that learned potentials proposed, and r²SCAN+rVV10, optB88-vdW and RPBE are single points on those structures. optB88-vdW is close kin to rev-vdW-DF2, so their agreement shows little, and RPBE has no dispersion, so it binds large fragments too weakly. A star marks what is adsorbed. Each fragment is alone in its cell on a clean face, where a film that grows is crowded and rough. Energies are electronic, with no zero-point energy unless they say so. The slab is Ti24Si48, with its lowest 36 atoms held, in a cell of 1.11 nm² by 25 Å, with a dipole correction. Its k-mesh is 2×2 shifted for structures and 3×3 shifted for energies, which are extrapolated from a Gaussian smearing of 0.2 eV. Each energy had a search for lower electronic states. rev-vdW-DF2's also tested for a magnet, and the other methods have spin only where it found one. Wavenumbers are with the slab held still, so by the reduced mass the stretch of a bond to one of its atoms is too low, by up to about half where that atom is much the lighter. Reactants and products are each at their lowest found, and apart, from runs that aren't among those timed here. Atoms count as bonded within 1.22 times the sum of their covalent radii plus 0.1 Å, and hollows of different stacking aren't told apart.", "search": "The learned potential PET-MAD began 18 scans and 40 guesses with the bonds half made, and refined the lowest, which it also tried at 24 other places. Another learned potential climbed from 32 copies of the lowest tops. DFT tried 2 of the lowest paths, and a lower one may exist. Moves between sites and conformers are taken to be faster than the step. One calculator jumped between all these structures, which is the likely cause of any warning on its trajectory's energy.", "known_errors": ["Against 15 barriers of small molecules on Ru, Rh, Ir and NiAl, derived from measurements (three are those of functionals that match molecular beams, one of them RPBE), the mean absolute error was 0.41 eV (46% of the mean size) in rev-vdW-DF2, 0.50 (55%) in r²SCAN+rVV10, 0.35 (39%) in optB88-vdW and 0.16 (18%) in RPBE. On average rev-vdW-DF2 put the 7 from the gas 0.56 eV (77%) too low, the 5 splittings on the surface 0.29 eV (31%) too low and the 3 recombinations 0.28 eV (22%) too high. In rev-vdW-DF2, 29 differences between them of over 0.2 eV (0.87 on average) were 58% off, and 86% had the right sign. So rev-vdW-DF2 missed our pass mark (0.2 eV and 25%, with differences under 50% off and 85% right in sign). RPBE met it. Trends between faces are barely tested. No measured case had a halogen, a precursor or a large ligand, or was on Mo or a silicide.", "A random 162 steps were searched again on PET-MAD alone, about three times as hard and from another seed. In rev-vdW-DF2 its top was over 0.1 eV lower (about 14% of a typical barrier) in 24, and that much higher in 11. Only 10 of the lower ones were converged saddles that lead to the products, and those were at most 0.5 eV lower.", "As a test of the program alone, VASP made r²SCAN+rVV10 single points on the same structures for 1099 steps of smaller fragments without spin. Its barriers differed from our DFT code's by a mean 0.004 eV (0.6% of their mean size), and by at most 0.03."], "outcome": "The top is a saddle that was converged on DFT's forces, with a negative curvature along its mode. DFT relaxations from its two sides gave the structures before and after it. Those could stop at 0.05 eV/Å, so either may be a shelf and no true minimum.", "top_above_the_reactants_eV": {"rev-vdW-DF2": 0.8, "r²SCAN+rVV10": 0.94, "optB88-vdW": 0.76, "RPBE": 0.79, "range": "0.18 eV, 22% of their mean size (0.18 eV without RPBE)"}, "reaction_energy_eV": {"rev-vdW-DF2": -1.35, "r²SCAN+rVV10": -1.4, "optB88-vdW": -1.41, "RPBE": -1.61, "range": "0.26 eV, 18% of their mean size (0.06 eV without RPBE)", "signs": "agree"}, "rates": {"about": "By transition-state theory, at kT/h over the highest in free energy of the top and the two sides, with no tunnelling, diffusion or count of equivalent paths. Where two fragments meet, a constant is per site, and is to be multiplied by both coverages. The adsorbate's atoms vibrate harmonically on a rigid slab, with imaginary modes and those under 50 cm⁻¹ raised to that, which understates the entropy of what is loosely bound.", "°C": [200, 300, 400], "forward": {"rev-vdW-DF2_zero_point_change_to_the_top_eV": -0.06, "rev-vdW-DF2_prefactor_over_the_top_at_300_°C_per_s": "2.1e+13", "log10_rate_constant_per_s": {"rev-vdW-DF2": [5.3, 6.8, 7.8], "r²SCAN+rVV10": [3.8, 5.6, 6.8], "optB88-vdW": [5.7, 7.1, 8.1], "RPBE": [5.4, 6.9, 7.9], "range": [1.9, 1.5, 1.3], "range_without_RPBE": [1.9, 1.5, 1.3]}}, "backward": {"rev-vdW-DF2_zero_point_change_to_the_top_eV": -0.12, "rev-vdW-DF2_prefactor_over_the_top_at_300_°C_per_s": "3.8e+12", "log10_rate_constant_per_s": {"rev-vdW-DF2": [-9.1, -5.3, -2.6], "r²SCAN+rVV10": [-11.1, -6.9, -4.0], "optB88-vdW": [-9.4, -5.5, -2.8], "RPBE": [-11.8, -7.5, -4.5], "range": [2.7, 2.2, 1.9], "range_without_RPBE": [2.0, 1.6, 1.4]}}}, "in_rev-vdW-DF2": {"apart": {"cyclo[CH(SiI)CHCHCHCH]*": "I to 1 Ti; Si to 2 Si and 2 Ti; C to 1 Ti (×2); C to 2 Ti; C to 1 Si", "(Cp)*": "C to 1 Ti (×5)", "SiI*": "Si to 3 Si and 2 Ti; I to 1 Ti"}, "along_the_path": {"before": {"eV_against_the_top_on_the_structures_mesh": -0.8, "parting_Si2–C3_Å": 1.94, "bonded": "I to 1 Ti; Si to 2 Si and 2 Ti; C to 1 Ti (×2); C to 2 Ti; C to 1 Si"}, "top": {"eV_against_the_top_on_the_structures_mesh": 0.0, "parting_Si2–C3_Å": 2.62, "bonded": "I to 1 Ti; Si to 1 Si and 2 Ti; C to 1 Ti; C to 1 Si and 2 Ti; C to 1 Si"}, "after": {"eV_against_the_top_on_the_structures_mesh": -1.45, "parting_Si2–C3_Å": 4.11, "bonded": "I to 1 Ti; Si to 1 Si and 2 Ti; C to 1 Ti (×5)"}}, "at_the_top": {"bonds_to_the_slab_Å": {"I1–Ti(s)": [2.78], "Si2–Ti(s)": [2.44, 2.92], "Si2–Si(s)": [2.75], "C7–Ti(s)": [2.26], "C9–Si(s)": [2.42], "C9–Ti(s)": [2.45, 2.48], "C11–Si(s)": [2.01]}, "own_bonds_Å": {"I1–Si2": 2.65, "C3–C5": 1.41, "C5–C7": 1.42, "C7–C9": 1.44, "C3–C11": 1.47, "C9–C11": 1.51}, "bader_charge_e": -1.34, "bader_charges_e": {"I1": -0.44, "Si2": 0.09, "C3": -0.12, "C5": -0.04, "C7": -0.23, "C9": -0.35, "C11": -0.48}, "work_function_eV": {"clean": 4.38, "with_it": 4.02}, "d_band_centre_of_the_bonded_atoms_when_clean_eV": 1.09, "largest_move_of_a_slab_atom_Å": 0.16, "wavenumbers_cm-1": "202i 33 59 91 97 106 143 171 205 250 282 298 547 587 624 670 758 794 830 861 867 891 965 1014 1033 1052 1189 1221 1289 1359 1384 2717 3016 3030 3110 3125", "structure_Å": "I1 0.00 0.00 2.75; Si2 0.43 -2.37 1.65; C3 -1.51 -3.71 2.81; H4 -0.78 -3.55 3.60; C5 -2.80 -3.15 2.84; H6 -3.08 -2.25 3.40; C7 -3.72 -3.98 2.15; H8 -4.81 -3.89 2.21; C9 -3.00 -5.08 1.56; H10 -3.43 -6.11 1.54; C11 -1.55 -4.90 1.94; H12 -0.96 -5.78 2.20; Ti(s) -0.30 -0.08 -0.01; Ti(s) 0.74 -3.04 -0.68; Si(s) 2.32 -1.24 0.01; Ti(s) -3.91 -3.40 -0.03; Ti(s) -3.03 -6.28 -0.58; Si(s) -1.26 -4.41 0.01"}}, "run_times": ["a search for a fragment's poses with the learned potential PET-MAD (84 atoms): 773 s on 16 vCPUs (AMD EPYC).", "a search for a step's saddles with the learned potential PET-MAD (84 atoms): 1,815 s on 16 vCPUs (Intel Xeon).", "rev-vdW-DF2 search for a saddle and its ends in our DFT code, with the learned potential PET-MAD choosing the steps, 2 runs (84 atoms): 510 to 646 s each on 16 vCPUs (AMD EPYC, Intel Xeon).", "rev-vdW-DF2 relaxation of a slab in our DFT code (72 atoms): 31 s on 16 vCPUs (AMD EPYC).", "rev-vdW-DF2 single point on a slab in our DFT code, with a search for lower electronic states, 3 runs (72 to 84 atoms): 14 to 344 s each on 16 vCPUs (AMD EPYC, Intel Xeon).", "r²SCAN+rVV10 single point on a slab in our DFT code, with a search for lower electronic states, 2 runs (72 to 84 atoms): 104 to 127 s each on 16 vCPUs (AMD EPYC, Intel Xeon).", "optB88-vdW single point on a slab in our DFT code, with a search for lower electronic states, 2 runs (72 to 84 atoms): 31 to 49 s each on 16 vCPUs (AMD EPYC, Intel Xeon).", "RPBE single point on a slab in our DFT code, with a search for lower electronic states, 2 runs (72 to 84 atoms): 19 to 40 s each on 16 vCPUs (AMD EPYC, Intel Xeon).", "searches for saddles and their ends with a learned potential, and not DFT (84 atoms): 21 s on one shared H100.", "rev-vdW-DF2 force constants of an adsorbate by finite differences in our DFT code, 2 runs (84 atoms): 406 to 765 s each on 16 vCPUs (AMD EPYC, Intel Xeon)."]}